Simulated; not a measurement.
{"formula": "Y5SnBi4", "space_group": "I4/m", "property": "optical response and colour of a metal", "method": {"name": "r²SCAN+rVV10", "program": "dft", "known_error": "In our tests on 21 metals, its reflectance near 633 nm missed the measured one by 4 percentage points in the median, but by 19 to 28 in copper, TiN and AuAl₂, and in an earlier test by 38 in VN."}, "notes": ["The spectrum is that of independent particles, without local fields or spin–orbit coupling. The free electrons' damping isn't calculated, but taken as 0.1 eV. The transitions between bands are smeared by 0.1 eV, and their lifetimes, which would smooth peaks and dips, are left out.", "A reflectance is a flat surface's at normal incidence, and the colour is that of its mirror reflection in daylight. They and ε are means over polarisations. The film is free-standing and has that mean ε, and the sunlight is AM1.5G. The sphere is far smaller than the wavelength, and a value for a range is a mean over photon energy. The dip is the lowest clear local minimum from 390 to 750 nm, and its place is only rough.", "The lowest plasmon is taken as the first energy at which ε₁ rises through zero with an ε₂ under 2, or under 5 if that zero is sharp. The strongest peak of energy loss can lie far higher. Over 8 eV ε₁ often grazes zero, so the plasmon can be many eV wide, and another zero could have counted. Its energy hasn't been tested against measurement."], "values": {"unscreened_plasma_energy_of_free_electrons_eV": 2.88, "least_unscreened_plasma_energy_over_polarisations_eV": 2.8, "polarisation_of_plasmon_and_onset": "none, as they are those of the mean ε", "lowest_plasmon_eV": 14.75, "interband_onset_eV": null, "reflectance_percent": {"450 nm": 38, "550 nm": 34, "633 nm": 35, "650 nm": 35}, "permittivity_at_633_nm": {"ε1": 5.5, "ε2": 9.2}, "dip_in_reflectance": {"wavelength_nm": 580, "reflectance_percent": 34}, "interband_ε2": {"0.5 eV": 25, "0.75 eV": 22, "1 eV": 17, "1.25 eV": 14, "1.5 eV": 11, "2 eV": 9.1, "3 eV": 11, "5 eV": 8.2}, "colour_CIELAB": {"L*": 65, "a*": 1, "b*": -4, "C*": 4}, "sunlight_absorbed_by_an_opaque_piece_percent": 58, "daylight_through_a_10_nm_film_percent": 42, "width_of_hyperbolic_range_eV": 0.0, "absorption_of_a_small_sphere_in_water_um2_per_um3": {"400 to 700 nm": 13, "700 to 1350 nm": 8.5}, "mean_interband_ε2_from_800_to_2500_nm": 18}, "structure": {"cell": {"a": 9.922, "c": 6.272}, "sites": [["Y", "2a", 0, 0, 0], ["Y", "8h", 0.2038, 0.4005, 0], ["Sn", "2b", 0, 0, 0.5], ["Bi", "8h", 0.0982, 0.6993, 0]], "relaxed_in": "r²SCAN+rVV10", "starting_structure": "a calculated one from the Alexandria database"}, "ground_state": {"method": "r²SCAN+rVV10", "program": "dft", "energy_above_hull_meV_per_atom": 47, "magnetic_order": "none"}, "notes_on_the_results": {"notes": ["The free electrons' plasma energy is 2.88 eV (2.8 across c and 3.0 along c). The mean ε₁ first rises through zero at 0.48 eV, but with an ε₂ of 30 that is too damped to count as a plasmon. The lowest zero that is sharp, or has little loss, is the plasmon at 14.75 eV.", "Up to 8 eV, the mean ε₂ of the transitions between bands has local peaks of 30 at 0.6 eV and 12 at 4.1 eV. It is already over 1 at 0.3 eV, the lowest energy that is looked at, so no onset is given. A clear window, in which it stays under 1 just above the plasmon, is looked for only where the plasmon lies under 5 eV.", "The absorption of a small sphere of it in water has no strong, clear peak between 0.5 and 5 eV, but rises to 62 μm² per μm³ by 5 eV. The sphere's plasmon needs ε₁ near −3.5 and a small ε₂.", "From 0.46 eV to 0.61 eV, ε₁ is negative for one polarisation and positive for another. But to count as hyperbolic it has to be larger in size than ε₂ in both, and no such range is 0.05 eV wide. Within that stretch it comes nearest at 0.50 eV, where ε is 3.5 + 32i across c and −3.1 + 30i along c.", "The remaining notes are on the crystal's structure and ground state.", "Spin–orbit coupling takes the ground state's density of states at the Fermi level from 0.30 to 0.24 per eV per atom."]}, "run_times": {"this_property": ["r²SCAN+rVV10 single point with independent-particle optics (10 atoms, 180 k-points, 90-point k-mesh for the optics, 173 bands, k·p interpolation between the k-points): 76 s on 4 vCPUs (AMD EPYC)."]}}